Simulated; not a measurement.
{"formula": "CaMnO3", "space_group": "I4/mcm", "property": "relaxed structure and formation energy", "method": {"name": "r²SCAN+U (U = 1.7 eV on Mn)", "program": "dft", "known_error": "On oxides and halides with a U in our tests, it missed measured formation enthalpies by 0.03 eV per atom and volumes by 1% on average. Its competing phases and elements may have used any of our builds. Put on one zero, their energies agreed within 0.13 meV per atom in nine of ten, but about one magnetic run in fifty ended in another state."}, "notes": ["A learned potential took the relaxation's first steps, and DFT finished it. No distortion of lower symmetry was looked for, except any that an order of spins or orbitals brings, so the crystal may be unstable against one.", "The hull is built from a list of measured and predicted phases of these elements, in the same method. Most of those were relaxed by a learned potential and then loosely by DFT, which in a few left the potential's cell as it was.", "The energies of the metals with a U, and of O₂, F₂ and Cl₂, each have a shift that is fitted to measured formation enthalpies.", "A label such as O1 counts that element's sites, in the structure's order.", "The formation energy is relative to fcc Ca, Mn's fitted energy and O₂'s fitted energy.", "Its gap is called direct or indirect in the zone of the magnetic cell, which is twice as large as the crystal's primitive cell and folds its bands.", "In our tests on oxides, the gap in r²SCAN with a U missed measured ones by 0.5 eV on average, and was about as often too wide as too narrow.", "r²SCAN+U can choose the wrong magnetic order, or give one to a crystal that really has none."], "structure": {"cell": {"a": 5.216, "c": 7.57}, "sites": [["Ca", "4b", 0, 0.5, 0.25], ["Mn", "4c", 0, 0, 0], ["O", "4a", 0, 0, 0.25], ["O", "8h", 0.1959, 0.6959, 0]], "relaxed_in": "r²SCAN+U (U = 1.7 eV on Mn)", "before_relaxation": {"source": "a calculated one from the Open Quantum Materials Database", "space_group": "I4/mcm", "cell": {"a": 5.229, "c": 7.675}, "sites": [["Ca", "4b", 0, 0.5, 0.25], ["Mn", "4c", 0, 0, 0], ["O", "4a", 0, 0, 0.25], ["O", "8h", 0.1896, 0.6896, 0]]}}, "values": {"formation_energy_eV_per_atom": -2.528, "energy_above_hull_meV_per_atom": 27, "band_gap_eV": 1.1, "gap_is_direct": false, "least_direct_gap_eV": 1.14, "density_g_per_cm3": 4.61, "volume_Å3_per_atom": 10.3, "magnetic_order": "antiferromagnetic", "kind_of_order_is_decided_in_this_method": true, "net_moment_μB_per_formula_unit": 0.0, "dimensions_of_bonding": 3, "is_polar": false, "nearest_neighbours_Å": {"Mn–O": 1.89, "Ca–O": 2.38}, "neighbours": {"Ca": "12 O (4 at 2.38, 4 at 2.61 and 4 at 2.94 Å) [distorted CaO₁₂ cuboctahedron]", "Mn": "6 O at 1.89 Å [MnO₆ octahedron]", "O1": "2 Mn at 1.89 Å (180° apart) and 4 Ca at 2.61 Å", "O2": "2 Mn at 1.89 Å (156° apart) and 4 Ca (2 at 2.38 and 2 at 2.94 Å)"}, "shortest_distances_of_other_pairs_Å": {"Ca–Mn": 3.22, "Ca–Ca": 3.69, "Mn–Mn": 3.69}, "lowest_mixture_of_other_formulas": [{"formula": "Ca2Mn3O8", "space_group": "C2/m", "share_of_atoms": 0.65, "formation_energy_eV_per_atom": -2.432, "structure_is_from": "the Materials Project"}, {"formula": "Ca2MnO4", "space_group": "I4_1/acd", "share_of_atoms": 0.35, "formation_energy_eV_per_atom": -2.784, "structure_is_from": "the Materials Project"}], "energy_above_that_mixture_meV_per_atom": 27}, "measured": ["Measured on CaMnO3 (Pnma): band gap 1.55 eV (onset of optical conductivity).", "Measured on CaMnO3 (Pnma): formation enthalpy -1238 kJ/mol (powder).", "Measured on CaMnO3 (Pnma): formation enthalpy -1238 kJ/mol, or -2.566 eV/atom (powder).", "Measured on CaMnO3 (Pnma): optical gap 1.55 eV (at room temperature, from the onset of optical conductivity)."], "notes_on_the_results": {"notes": ["Through its 12 O, Ca shares faces with 6 Ca and 8 Mn, and corners with 12 Ca. Through its 6 O, Mn shares faces with 8 Ca, and corners with 6 Mn (Mn–O–Mn 156 to 180°).", "Another structure of this formula, one from the Materials Project in space group Pnma, lies 15 meV per atom below the crystal. That structure has a formation energy of −2.542 eV per atom and 10.4 Å³ per atom, and is listed with 20 atoms in its primitive cell. On its own mesh of k-points, that structure's gap is 1.5 eV in r²SCAN+U (a full calculation may find another magnetic order, and a gap that differs by about 1 eV). The Materials Project or the COD lists a sample in that space group.", "Occupations of the d shells' natural orbitals, out of 1 for each spin, with U = 1.7 eV on Mn: Mn, majority 0.99 × 3, 0.47, 0.45 and minority 0.32, 0.31, 0.16 × 3."]}, "run_times": {"relaxation_and_ground_state": ["The learned potential PET-OMat, first guess at the structure, which DFT may not use (10 atoms): 15 s on 4 vCPUs (AMD EPYC).", "r²SCAN+U single point, 21 runs (spin-polarised): from 9 s (10 atoms, 5×5×5 k-mesh, light settings) to 23 s (10 atoms, 8×8×8 k-mesh) on 4 vCPUs (AMD EPYC), summing to 5.0 min.", "r²SCAN+U single point (20 atoms, 192 k-points, spin-polarised): 13 s on 16 vCPUs (AMD EPYC).", "r²SCAN+U search for the lowest filling of the orbitals (10 atoms, 3×3×3 k-mesh, spin-polarised, light settings): 12 s on 4 vCPUs (AMD EPYC).", "r²SCAN+U relaxation, 2 runs (spin-polarised): 11 s (20 atoms, 45 k-points, 5 steps) and 13 s (10 atoms, 200 k-points, 6 steps) on 16 vCPUs (AMD EPYC).", "r²SCAN+U single point (10 atoms, 5×5×5 k-mesh, light settings): 4 s on 4 vCPUs (AMD EPYC).", "r²SCAN+U single point with band energies, 2 runs (20 atoms, 192 k-points, spin-polarised): 12 s (bands at 8 k-points) and 18 s (bands at 55 k-points) on 16 vCPUs (AMD EPYC).", "Together these used 40 vCPU-minutes."]}}